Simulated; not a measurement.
{"formula": "YSnF7", "space_group": "P2_1/c", "property": "electronic permittivity and Born charges", "method": {"name": "HSE06 perturbation theory, with the ions held, on the structure from r²SCAN", "program": "dft", "known_error": "In our tests of HSE06 on 19 crystals without moments, the electronic permittivity was typically 2% from the measured one, and at worst 35% too low."}, "notes": ["The indices and the reflectance, at normal incidence, hold well below the gap and above the vibrations, and the polarisability is by Clausius and Mossotti's relation. A single permittivity is a mean over directions, and the single index and the reflectance follow from the mean electronic permittivity. The principal indices are listed lowest first, and the birefringence is their spread.", "Tensors have x along a and y in the plane of a and b, and a Born tensor is that of the atom at its site's listed position, with a row for each direction of the field. An element's sites are numbered in the structure's order.", "The structure's stability wasn't tested in HSE06.", "The values leave out spin–orbit coupling.", "The remaining notes are on the crystal's structure and ground state.", "The gap of a halide in r²SCAN is typically 25 to 35% too narrow, by our tests."], "structure": {"cell": {"a": 8.868, "b": 5.563, "c": 11.966, "beta": 117.62}, "sites": [["Y", "4e", 0.1866, 0.2416, 0.2654], ["Sn", "4e", 0.2719, 0.7433, 0.0431], ["F", "4e", 0.0226, 0.7415, 0.9462], ["F", "4e", 0.0327, 0.5864, 0.7332], ["F", "4e", 0.2558, 0.5448, 0.1741], ["F", "4e", 0.2723, 0.0252, 0.1426], ["F", "4e", 0.2782, 0.055, 0.4553], ["F", "4e", 0.2908, 0.5492, 0.4171], ["F", "4e", 0.479, 0.2268, 0.3605]], "relaxed_in": "r²SCAN", "starting_structure": "a calculated one from the Materials Project"}, "values": {"electronic_permittivity": 2.12, "refractive_index": 1.46, "principal_refractive_indices": [1.455, 1.455, 1.459], "birefringence": 0.005, "reflectance_below_the_gap": 0.035, "electronic_polarisability_Å3_per_formula_unit": 8.49, "electronic_permittivity_tensor": [[2.12, 0, 0.01], [0, 2.12, 0], [0.01, 0, 2.12]], "born_charges_e": [{"site": "Y", "mean": 3.85, "tensor": [[3.89, 0.13, 0.08], [-0.05, 3.85, 0.03], [0.01, 0.01, 3.81]]}, {"site": "Sn", "mean": 3.93, "tensor": [[3.87, -0.05, -0.02], [0.06, 3.9, -0.09], [0.05, 0.1, 4.01]]}, {"site": "F1", "mean": -1.03, "tensor": [[-1.09, -0.01, -0.41], [0.02, -0.69, 0.03], [-0.4, 0.01, -1.31]]}, {"site": "F2", "mean": -1.19, "tensor": [[-1.43, 0.6, -0.07], [0.64, -1.37, 0.05], [-0.04, 0.02, -0.77]]}, {"site": "F3", "mean": -1.14, "tensor": [[-1.0, -0.44, 0.38], [-0.43, -1.28, 0.5], [0.38, 0.5, -1.14]]}, {"site": "F4", "mean": -1.11, "tensor": [[-0.98, 0.39, 0.33], [0.39, -1.27, -0.5], [0.32, -0.47, -1.08]]}, {"site": "F5", "mean": -1.09, "tensor": [[-0.73, -0.18, 0.14], [-0.18, -1.26, 0.55], [0.13, 0.53, -1.28]]}, {"site": "F6", "mean": -1.07, "tensor": [[-0.77, 0.18, 0.17], [0.18, -1.21, -0.54], [0.15, -0.53, -1.24]]}, {"site": "F7", "mean": -1.15, "tensor": [[-1.77, -0.02, -0.59], [0, -0.67, -0.02], [-0.59, 0, -1.01]]}]}, "ground_state": {"method": "r²SCAN", "program": "dft", "energy_above_hull_meV_per_atom": 0, "magnetic_order": "none"}, "run_times": {"this_property": ["HSE06 single point (36 atoms, 9 k-points): 33 s on 16 vCPUs (AMD EPYC).", "HSE06 DFPT permittivity and Born charges with their ground state (36 atoms, 9 k-points): 10 min on 32 vCPUs (AMD EPYC).", "Together these used 5.7 vCPU-hours."]}}